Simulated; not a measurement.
{"formula": "Zr2Pd2Zn", "space_group": "P4/mbm", "property": "orbital make-up of the electronic states", "method": {"name": "r²SCAN, with Löwdin's projections of the states", "program": "our DFT code", "known_error": "In our tests on 61 crystals, our DFT code and VASP agreed within 0.05 eV on a centre and 1 point on a share nine times in ten, but another choice of orbitals often changes a share by 10 to 60% of itself, and typically moves a centre by 0.1 eV, or by 0.3 for an early metal's d and 0.7 for a metal's p."}, "notes": ["Our DFT code projects the states on free atoms' orbitals, made orthogonal by Löwdin's method, and our own script averages over energy, so counts and shares are approximate.", "A shell's centre is the mean energy of the middle 80% of its filled states, over all its element's atoms, and its marks are the means around their 10% and 90% points. Its count includes its share of the bonds, so a formally empty shell has one too.", "In our tests against measurement (in arXiv:1505.05245 and arXiv:2007.11150), r²SCAN put the d states of Zn and Cd 1.6 to 3.2 eV too high.", "Energies are from the Fermi level, and states are counted down to −12 eV, or −17 for Zr 4d and Zn 3d. A shell may have gaps between its marks, so its centre is a mean and needn't be a level. Weight in a distant band can pull a mark far out, and the centre too.", "Densities of states are of both spins, and are converged to about 5%, except beside narrow peaks and in dips. Those at the Fermi level are averaged over about 0.1 eV, so beside a steep edge they take in its tail.", "The rest of the states lies in shells that aren't named, such as most elements' outer s, or in no orbital, as between the atoms. Most metals' empty p shells aren't projected on, so their neighbours' counts and shares take in part of that weight."], "values": {"filled_shells": {"Zr 4d": {"electrons_per_atom": 3.1, "centre_eV": -2.31, "lower_mark_eV": -5.2, "upper_mark_eV": -0.2}, "Pd 4d": {"electrons_per_atom": 9.2, "centre_eV": -4.07, "lower_mark_eV": -5.2, "upper_mark_eV": -2.8}, "Zn 3d": {"electrons_per_atom": 10.0, "centre_eV": -7.03, "lower_mark_eV": -7.1, "upper_mark_eV": -6.9}}, "states_at_the_fermi_level_per_eV_per_atom": 0.73, "mean_states_per_eV_per_atom_in_ranges_from_the_fermi_level": {"−1.5 to 0 eV": 0.59, "−0.3 to 0 eV": 0.7, "0 to 0.3 eV": 0.56, "0 to 1.5 eV": 0.67}, "shares_at_the_fermi_level_percent": {"Zr 4d": 71, "Pd 4d": 8, "the rest": 21}, "states_at_the_fermi_level_per_eV_per_atom_of_its_element": {"Zr 4d": 1.29, "Pd 4d": 0.15, "Zn 3d": 0.013}}, "structure": {"cell": {"a": 7.362, "c": 3.397}, "sites": [["Zr", "4g", 0.1739, 0.6739, 0], ["Pd", "4h", 0.37, 0.87, 0.5], ["Zn", "2b", 0, 0, 0.5]], "relaxed_in": "r²SCAN", "starting_structure": "a calculated one from the Alexandria database"}, "ground_state": {"method": "r²SCAN", "program": "our DFT code", "energy_above_hull_meV_per_atom": 61, "magnetic_order": "none"}, "notes_on_the_results": {"notes": ["Within 1.5 eV of the Fermi level the density of states, per eV and atom and averaged over about 0.1 eV, is highest (0.79) at +1.05 eV. Within 1.5 eV of the Fermi level it is lowest (0.33) at −1.35 eV."]}, "run_times": {"this_property": ["Our DFT code, r²SCAN single point with density of states (10 atoms, 275 k-points, 1,539-point k-mesh for the density of states): 15 s on 16 vCPUs (AMD EPYC)."]}}